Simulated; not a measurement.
{"formula": "CuAgSb", "space_group": "F-43m", "property": "plasma frequency and Fermi velocity", "method": {"name": "r²SCAN", "program": "The DFT code and BoltzTraP2 26.3.1", "known_error": "In our tests on 28 metals, its plasma frequencies missed the measured ones by 13% in the median and were mostly too high, most of all in the magnets Fe and FeSn, at 1.7 and 2.6 times the measured."}, "notes": ["BoltzTraP2 interpolated the bands from 120 irreducible k-points. The sums over the Fermi surface are at 300 K, without spin–orbit coupling. The plasma frequency is Drude's, unscreened. All electrons are taken to have one mean free path λ, which isn't calculated. Correlations that make electrons heavier are left out."], "structure": {"cell": {"a": 6.158}, "sites": [["Cu", "4a", 0, 0, 0], ["Ag", "4c", 0.25, 0.25, 0.25], ["Sb", "4d", 0.75, 0.75, 0.75]], "relaxed_in": "r²SCAN", "starting_structure": "a calculated one from the Alexandria database"}, "values": {"plasma_frequency_eV": 6.97, "rms_fermi_velocity_1e5_m_per_s": 10.5, "resistivity_times_mean_free_path_1e-16_ohm_m2": 10.8}, "ground_state": {"method": "r²SCAN", "program": "dft", "energy_above_hull_meV_per_atom": 39, "magnetic_order": "none"}, "notes_on_the_results": {"notes": ["On their own k-mesh, these sums have 0.33 states per eV and atom at the Fermi level."]}, "run_times": {"this_property": ["r²SCAN single point with band energies, 3 runs (3 atoms, 9×9×9 k-mesh): from 6 s (bands at 56 k-points) to 17 s (bands at 320 k-points) on 4 vCPUs (AMD EPYC), summing to 31 s.", "BoltzTraP2, band interpolation and Boltzmann transport, 2 runs (3 atoms, 4 bands): 7 s (120 irreducible k-points) and 10 s (56 irreducible k-points) on 4 vCPUs (Intel Xeon).", "Together these used 3.2 vCPU-minutes."]}}